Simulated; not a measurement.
{"formula": "CoRu4Ga5", "space_group": "P4/mmm", "property": "electric field gradients and quadrupole couplings", "method": {"name": "r²SCAN", "program": "dft", "known_error": "In our tests on 74 crystals, none a known magnet or with a U, 83 quadrupole couplings lay typically 10% from the measured ones, but small ones can be far off, and in four salts with nearly degenerate d orbitals Fe's Mössbauer splittings were mostly 1.6 to 3 times too large."}, "notes": ["The gradients are for atoms at rest. Vzz is the tensor's principal value of largest size. A coupling is the size of eQVzz/h, for the isotope's tabulated quadrupole moment Q (Stone, IAEA, INDC(NDS)-0833, 2021). A site's number counts its element's sites in the structure's order.", "The gradients are those of the magnetic state, whose order, uneven filling of the orbitals or slight distortion can give a site a gradient or an asymmetry that the structure's symmetry forbids. Where it makes a site's atoms differ, the largest is given. An NQR line leaves out the hyperfine field of that order, which would split it.", "The remaining notes are on the crystal's structure and ground state.", "r²SCAN puts the magnetic metals Cr, Fe and Co too low in energy beside many of their compounds, so one that has been made can seem unstable, most of all where that element is among its competing phases.", "r²SCAN can give a metal moments that are too large, or that the real one lacks, and can choose the wrong order."], "caution": "Some of these results are doubtful; see the notes after them.", "values": {"sites": {"Co": {"Vzz_1e21_V_per_m2": -3.38, "asymmetry": 0.58, "isotope": "59Co", "quadrupole_coupling_size_MHz": 34.4, "highest_NQR_line_MHz": 7.1}, "Ru1": {"Vzz_1e21_V_per_m2": -0.53, "asymmetry": 0.39, "isotope": "101Ru", "quadrupole_coupling_size_MHz": 5.86, "highest_NQR_line_MHz": 1.71}, "Ru2": {"Vzz_1e21_V_per_m2": null}, "Ga1": {"Vzz_1e21_V_per_m2": -0.1, "asymmetry": 0.8, "Vzz_axis": "along c", "isotope": "69Ga", "quadrupole_coupling_size_MHz": 0.396, "highest_NQR_line_MHz": 0.218}, "Ga2": {"Vzz_1e21_V_per_m2": -0.34, "asymmetry": 0.3, "Vzz_axis": "at right angles to c", "isotope": "69Ga", "quadrupole_coupling_size_MHz": 1.39, "highest_NQR_line_MHz": 0.706}, "Ga3": {"Vzz_1e21_V_per_m2": -0.13, "asymmetry": 0.2, "Vzz_axis": "along c", "isotope": "69Ga", "quadrupole_coupling_size_MHz": 0.543, "highest_NQR_line_MHz": 0.274}}}, "structure": {"cell": {"a": 2.982, "c": 14.802}, "sites": [["Co", "1a", 0, 0, 0], ["Ru", "2g", 0, 0, 0.1934], ["Ru", "2g", 0, 0, 0.3982], ["Ga", "1d", 0.5, 0.5, 0.5], ["Ga", "2h", 0.5, 0.5, 0.094], ["Ga", "2h", 0.5, 0.5, 0.2962]], "relaxed_in": "r²SCAN", "starting_structure": "a calculated one from the Alexandria database"}, "ground_state": {"method": "r²SCAN", "program": "dft", "energy_above_hull_meV_per_atom": 35, "magnetic_order": "antiferromagnetic"}, "notes_on_the_results": {"notes": ["In 10²¹ V/m², Vzz comes out as +0.44 (asymmetry 0.48) at Ru2. That isn't given as a value, since it changes much with the k-points.", "At Ga1, a coarser mesh of k-points changes the gradient by 26%.", "At Ga3, a coarser mesh of k-points changes the gradient by 16%.", "By Löwdin's projections, Ga1's p orbital along the axis of Vzz holds 0.72 electrons, and the two across it 0.72 each on average; Ga2's p orbital along the axis of Vzz holds 0.77 electrons, and the two across it 0.76 each on average; Ga3's p orbital along the axis of Vzz holds 0.72 electrons, and the two across it 0.72 each on average. These counts move charge from anions to cations, so they compare only between sites with like neighbours, and to about 0.03 electron. In our tests an imbalance of under 0.2 electron followed the gradient poorly.", "At Co and Ru1, a coarser mesh of k-points may change the gradient by up to a quarter, or by 0.04 × 10²¹ V/m² where it is small.", "Where the asymmetry is near 1, Vzz's sign and axis say little.", "The remaining notes are on the crystal's structure and ground state.", "In its magnetic order, a distortion strains the crystal by up to 0.4%, which is averaged out in the structure that is given."]}, "run_times": {"this_property": ["r²SCAN single point with electric field gradients, 2 runs (20 atoms, spin-polarised): 1.8 min (378 k-points) and 3.0 min (720 k-points) on 16 vCPUs (AMD EPYC).", "r²SCAN single point (20 atoms, 432 k-points, spin-polarised): 2.8 min on 16 vCPUs (AMD EPYC).", "Together these used 2.0 vCPU-hours."]}}